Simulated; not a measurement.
{"material": "amorphous SiO₂/largely crystalline HfO₂ with an oxide layer of 75% Sr and 25% Lu", "family": "dipole layers between amorphous silica and largely crystalline hafnia", "design": {"dopant": "Sr", "codopant": "Lu", "share": 25}, "added_cations_1e14_per_cm2": {"Lu": 1.81, "Sr": 5.44}, "method": "Learned potentials made this structure. NEP89 quenched the two films, and PET-MAD relaxed them, and then, with every mass set to 25 u, melted the middle of the stack at 5000 K, held it at 3200 K for 4.5 ps, cooled it to 1400 K in 9 ps and then to 100 K, and relaxed it. r²SCAN at 500 eV (PAW, Γ point, dipole correction) then relaxed it for up to 12 steps, towards 0.12 eV/Å. Atoms tagged 0 stayed where the potentials put them, and those tagged 2 moved as one body. The undoped stacks' and crystalline oxides' values were calculated beforehand in the DFT code, with the same PAW files. A threshold shift is the vacuum step of a blank, which is the same stack with a layer of HfO₂, less this stack's.", "check_against_measurements": "This method missed its check: for six elements, differences between mean shifts were 0.32 V off, where 0.25 was allowed and predicting no change gives 0.44. That supports a large change's direction, and not its size. The other quantities are unchecked. No measured shift was compared for Lu. Measured with Sr alone, in other stacks: the most negative of five caps of unknown dose (Kirsch et al., Applied Physics Letters, 2008), whose shifts were 0.25 to 0.6 V in size (Sivasubramani et al., VLSI Symposium 2007).", "limits": "There is no silicon channel, gate metal or fixed charge, and the layer was put at the interface by hand. The potentials have no explicit long-range electrostatics. PET-MAD's energies favour large dipoles more than r²SCAN's do, so it probably exaggerates differences between layers. The slab's free faces can set its gap. The melt's height is fixed by an assumed volume for each oxide, which the added thickness mostly repeats.", "note": "This is one small glass. Its step scatters from glass to glass by 0.6 to 1.2 V, depending on the layer, so only the mean of many is a prediction. A state's shares are as the DFT code divides it among the atoms, and another division would give other shares.", "zero_of_the_shifts": "The blank only adds HfO₂ to HfO₂, which should shift nothing, yet its vacuum step lies 0.26 ± 0.05 V from that of the stack with no layer, for an unknown cause. So the zero of these shifts is unsure by about that much, and those from the blank were mostly more negative than the measured ones.", "threshold_shift_of_all_cells_V": {"mean": -1.041, "standard_error": 0.085, "cells": 128, "mean_from_the_stack_with_no_layer": -0.776}, "r2SCAN": {"vacuum_step_hafnia_less_silica_eV": -1.253, "slab_gap_eV": 3.759, "highest_filled_state_shares": {"O": 0.92, "Si": 0.03, "Hf": 0.0, "Sr": 0.0, "Lu": 0.05}, "lowest_empty_state_shares": {"O": 0.39, "Si": 0.0, "Hf": 0.61, "Sr": 0.0, "Lu": 0.0}, "threshold_shift_V": 0.226, "largest_force_left_eV_per_angstrom": 0.104, "dopants": {"Lu": {"effective_coordination_number": 5.57, "oxygen_bond_angstrom": 2.236, "share_of_its_oxygens_on_Si": 0.82, "share_of_its_oxygens_on_Hf": 0.27}, "Sr": {"effective_coordination_number": 4.43, "oxygen_bond_angstrom": 2.492, "share_of_its_oxygens_on_Si": 0.58, "share_of_its_oxygens_on_Hf": 0.67}}, "Si_O_Si_bridges": 38, "oxygens_on_one_Si": 20, "O_O_bonds": 0}, "structure_from_the_learned_potentials": {"cell_angstrom": [10.5, 10.5, 29.0], "elements": "O Si O Si O O O O O O Si O Si O O O O Si O Si O O O Si O O Si O O O O Si Si Si O O Si O Si O O O O O O O Si Si Si O Si O Si Si O Si O O O O Si O Si Si O O O O O O Si O O Hf O O O O O O O Hf O O Hf O O Hf Hf Hf Hf O O O O O Hf O O O O O Hf O Hf Hf Hf O Hf O Hf Hf O O O Hf O Hf Hf O O O O Hf O O O O O O Hf O O Hf O O Hf O O Hf Hf O O O O Sr O Sr O Sr O O Sr Lu O O O O Lu Sr Sr", "tags": "10001100010110110101101110011001111100011100111000100111100001000000010011211212221112221112221121211221212112211211211221221222211222112112221111111111111111111", "positions_angstrom": [[0.919, 1.093, 10.455], [8.499, 0.38, 6.381], [6.005, 5.307, 7.973], [9.253, 5.872, 6.916], [7.653, 6.47, 14.44], [6.897, 3.735, 9.881], [2.183, 1.842, 8.162], [8.112, 10.235, 7.824], [0.698, 2.908, 6.241], [6.293, 9.123, 9.412], [9.8, 2.844, 7.088], [8.451, 7.55, 10.652], [1.028, 2.112, 9.252], [5.594, 0.103, 7.354], [6.232, 10.458, 18.133], [6.118, 2.297, 11.977], [1.512, 9.627, 7.83], [2.148, 9.333, 12.827], [10.091, 1.973, 8.425], [9.444, 6.621, 9.846], [4.291, 4.16, 9.588], [7.318, 10.379, 5.369], [6.93, 1.128, 9.622], [2.876, 4.147, 10.434], [2.103, 7.832, 12.163], [7.854, 5.862, 6.083], [1.434, 7.113, 6.066], [2.069, 4.318, 15.566], [2.849, 8.165, 9.762], [1.994, 0.681, 5.801], [9.397, 4.352, 7.454], [4.648, 4.168, 18.239], [2.417, 5.715, 14.7], [2.588, 8.486, 15.788], [4.638, 5.423, 20.298], [2.772, 8.949, 14.28], [5.011, 2.874, 6.166], [5.503, 6.865, 5.866], [4.252, 7.87, 5.873], [8.654, 2.505, 11.124], [0.655, 9.986, 12.732], [2.165, 6.884, 15.826], [9.069, 6.907, 8.179], [4.816, 9.271, 5.158], [0.443, 7.252, 10.151], [3.114, 10.449, 12.223], [7.341, 5.186, 13.538], [2.5, 8.381, 8.222], [2.096, 2.129, 6.557], [8.59, 2.023, 6.358], [1.961, 7.175, 10.731], [5.71, 4.23, 5.585], [5.738, 3.947, 8.849], [9.416, 3.893, 11.558], [6.297, 5.403, 12.309], [7.068, 2.312, 10.72], [1.515, 3.62, 9.708], [1.685, 7.072, 7.686], [0.053, 6.23, 5.948], [9.991, 10.393, 6.075], [1.025, 9.971, 6.3], [3.125, 3.301, 11.782], [6.66, 10.376, 8.536], [6.28, 5.552, 6.372], [3.852, 8.416, 7.34], [5.303, 1.534, 5.284], [3.381, 3.003, 6.132], [5.571, 2.79, 7.71], [1.128, 8.597, 5.472], [6.133, 7.851, 18.007], [5.718, 0.02, 5.731], [2.946, 6.941, 5.381], [1.084, 0.535, 20.012], [0.252, 3.873, 14.274], [6.306, 9.365, 22.023], [7.074, 2.465, 17.877], [1.046, 5.782, 20.061], [6.304, 4.118, 22.024], [0.278, 3.325, 12.217], [8.056, 3.792, 23.835], [8.056, 9.044, 23.836], [4.554, 5.232, 22.318], [3.381, 5.243, 18.213], [10.178, 8.234, 18.586], [8.004, 9.262, 18.217], [9.805, 9.366, 22.019], [1.062, 1.35, 23.782], [8.055, 10.481, 22.309], [9.6, 1.459, 19.725], [2.952, 1.51, 19.506], [8.14, 4.009, 18.598], [9.808, 1.392, 21.828], [4.556, 1.35, 23.782], [2.802, 4.119, 22.025], [4.559, 3.432, 16.779], [3.893, 5.588, 14.147], [4.556, 10.48, 22.31], [4.605, 7.925, 19.991], [1.053, 3.79, 23.842], [9.26, 5.706, 18.026], [8.8, 4.536, 12.963], [6.305, 6.642, 21.833], [2.804, 7.896, 23.414], [4.628, 2.86, 19.317], [2.804, 2.643, 23.41], [6.246, 6.678, 19.678], [9.805, 2.646, 23.41], [8.227, 8.718, 16.443], [1.02, 9.664, 18.259], [1.051, 9.043, 23.836], [1.055, 5.231, 22.317], [9.617, 6.718, 19.704], [9.685, 4.181, 15.796], [2.808, 1.396, 21.822], [7.943, 7.902, 19.803], [2.972, 6.571, 19.756], [4.551, 3.79, 23.838], [4.555, 9.217, 18.44], [2.878, 2.514, 15.897], [9.808, 4.115, 22.023], [8.048, 1.353, 23.78], [7.98, 5.379, 20.197], [1.061, 6.603, 23.786], [1.054, 10.482, 22.309], [7.976, 0.186, 20.137], [2.81, 6.646, 21.83], [2.804, 9.37, 22.028], [9.805, 6.642, 21.832], [8.057, 6.602, 23.788], [4.022, 8.596, 16.529], [6.374, 1.488, 19.583], [6.303, 1.393, 21.824], [4.556, 9.04, 23.836], [6.306, 7.894, 23.414], [1.281, 9.25, 16.353], [1.338, 2.138, 14.522], [9.805, 7.898, 23.412], [2.222, 2.504, 17.908], [2.392, 8.226, 18.822], [6.303, 2.645, 23.408], [8.057, 5.232, 22.315], [4.555, 6.599, 23.792], [3.009, 0.118, 18.087], [4.574, 0.301, 20.114], [7.929, 2.723, 20.183], [5.686, 6.622, 15.882], [2.629, 5.724, 10.733], [9.617, 7.022, 15.72], [4.21, 2.2, 14.507], [0.948, 4.581, 17.729], [6.598, 4.051, 14.461], [9.94, 3.097, 18.716], [6.11, 7.104, 10.41], [1.808, 1.563, 12.39], [6.106, 5.027, 18.227], [9.466, 5.05, 10.388], [1.044, 5.687, 13.828], [9.67, 0.2, 18.147], [4.914, 3.724, 13.044], [6.388, 2.035, 15.673], [9.705, 9.842, 10.76]]}, "structure_after_r2SCAN": {"cell_angstrom": [10.5, 10.5, 29.0], "elements": "O Si O Si O O O O O O Si O Si O O O O Si O Si O O O Si O O Si O O O O Si Si Si O O Si O Si O O O O O O O Si Si Si O Si O Si Si O Si O O O O Si O Si Si O O O O O O Si O O Hf O O O O O O O Hf O O Hf O O Hf Hf Hf Hf O O O O O Hf O O O O O Hf O Hf Hf Hf O Hf O Hf Hf O O O Hf O Hf Hf O O O O Hf O O O O O O Hf O O Hf O O Hf O O Hf Hf O O O O Sr O Sr O Sr O O Sr Lu O O O O Lu Sr Sr", "tags": "10001100010110110101101110011001111100011100111000100111100001000000010011211212221112221112221121211221212112211211211221221222211222112112221111111111111111111", "positions_angstrom": [[0.906, 1.206, 10.487], [8.499, 0.38, 6.381], [6.005, 5.307, 7.973], [9.253, 5.872, 6.916], [7.517, 6.544, 14.419], [6.892, 3.718, 9.875], [2.183, 1.842, 8.162], [8.112, 10.235, 7.824], [0.698, 2.908, 6.241], [6.292, 9.112, 9.391], [9.8, 2.844, 7.088], [8.478, 7.637, 10.649], [1.038, 2.171, 9.248], [5.594, 0.103, 7.354], [5.898, 10.826, 18.064], [6.003, 2.304, 11.95], [1.512, 9.627, 7.83], [2.049, 9.458, 12.788], [10.091, 1.973, 8.425], [9.431, 6.666, 9.841], [4.293, 4.17, 9.586], [7.318, 10.379, 5.369], [6.959, 1.101, 9.659], [2.876, 4.218, 10.427], [2.048, 7.955, 12.142], [7.854, 5.862, 6.083], [1.434, 7.113, 6.066], [2.003, 4.502, 15.538], [2.836, 8.214, 9.765], [1.994, 0.681, 5.801], [9.397, 4.352, 7.454], [4.334, 4.491, 18.22], [2.428, 5.873, 14.681], [2.314, 8.655, 15.764], [4.292, 5.786, 20.283], [2.609, 9.129, 14.281], [5.011, 2.874, 6.166], [5.503, 6.865, 5.866], [4.252, 7.87, 5.873], [8.58, 2.54, 11.206], [0.559, 10.111, 12.71], [1.936, 7.05, 15.751], [9.069, 6.907, 8.179], [4.816, 9.271, 5.158], [0.454, 7.211, 10.133], [3.037, 10.566, 12.212], [7.278, 5.211, 13.569], [2.5, 8.381, 8.222], [2.096, 2.129, 6.557], [8.59, 2.023, 6.358], [1.954, 7.226, 10.741], [5.71, 4.23, 5.585], [5.738, 3.947, 8.849], [9.342, 3.957, 11.546], [6.242, 5.394, 12.322], [7.014, 2.315, 10.742], [1.536, 3.695, 9.654], [1.685, 7.072, 7.686], [0.053, 6.23, 5.948], [9.991, 10.393, 6.075], [1.025, 9.971, 6.3], [3.086, 3.387, 11.792], [6.66, 10.376, 8.536], [6.28, 5.552, 6.372], [3.852, 8.416, 7.34], [5.303, 1.534, 5.284], [3.381, 3.003, 6.132], [5.571, 2.79, 7.71], [1.128, 8.597, 5.472], [5.816, 8.249, 18.051], [5.718, 0.02, 5.731], [2.946, 6.941, 5.381], [0.747, 0.87, 19.951], [0.229, 4.142, 14.182], [5.961, 9.731, 21.995], [6.776, 2.807, 17.9], [0.711, 6.135, 20.022], [5.958, 4.484, 21.996], [0.238, 3.449, 12.163], [7.711, 4.158, 23.807], [7.711, 9.409, 23.808], [4.209, 5.598, 22.29], [3.076, 5.577, 18.19], [9.832, 8.591, 18.549], [7.661, 9.556, 18.185], [9.46, 9.732, 21.992], [0.717, 1.716, 23.755], [7.709, 10.847, 22.282], [9.27, 1.787, 19.666], [2.616, 1.864, 19.477], [7.804, 4.357, 18.632], [9.463, 1.758, 21.801], [4.211, 1.716, 23.754], [2.457, 4.485, 21.997], [4.3, 3.638, 16.831], [3.958, 5.817, 14.273], [4.211, 10.846, 22.283], [4.255, 8.266, 19.97], [0.708, 4.156, 23.815], [8.922, 6.034, 18.005], [8.764, 4.652, 12.943], [5.96, 7.008, 21.805], [2.459, 8.262, 23.386], [4.31, 3.216, 19.35], [2.459, 3.009, 23.382], [5.906, 7.024, 19.674], [9.46, 3.012, 23.383], [7.787, 8.906, 16.405], [0.689, 10.0, 18.17], [0.706, 9.409, 23.809], [0.71, 5.596, 22.289], [9.298, 7.058, 19.666], [9.72, 4.801, 15.637], [2.462, 1.762, 21.794], [7.621, 8.241, 19.783], [2.632, 6.918, 19.722], [4.206, 4.156, 23.81], [4.206, 9.577, 18.439], [2.679, 2.667, 15.96], [9.463, 4.481, 21.996], [7.703, 1.719, 23.752], [7.651, 5.744, 20.191], [0.716, 6.968, 23.758], [0.709, 10.848, 22.281], [7.643, 0.522, 20.087], [2.464, 7.012, 21.802], [2.458, 9.736, 22.0], [9.46, 7.008, 21.805], [7.712, 6.968, 23.76], [3.696, 8.836, 16.582], [6.044, 1.832, 19.568], [5.958, 1.758, 21.796], [4.211, 9.406, 23.808], [5.961, 8.26, 23.387], [0.972, 9.384, 16.308], [1.154, 2.33, 14.568], [9.46, 8.264, 23.384], [1.899, 2.892, 17.955], [2.046, 8.638, 18.862], [5.958, 3.011, 23.38], [7.712, 5.598, 22.287], [4.21, 6.965, 23.764], [2.691, 0.527, 17.942], [4.226, 0.628, 20.068], [7.609, 3.066, 20.196], [5.653, 7.21, 15.828], [2.691, 5.802, 10.739], [9.408, 7.316, 15.679], [4.022, 2.338, 14.565], [0.66, 4.917, 17.632], [6.622, 3.986, 14.432], [9.602, 3.426, 18.655], [6.115, 7.138, 10.484], [1.734, 1.691, 12.446], [5.782, 5.367, 18.232], [9.364, 5.088, 10.358], [1.232, 5.767, 13.585], [9.331, 0.533, 18.065], [4.866, 3.766, 13.075], [6.144, 2.091, 15.786], [9.605, 9.999, 10.714]]}, "run_times": ["melt and quench of 2 cells with the learned potential PET-MAD, 64 runs (161 atoms): 2,335 to 5,266 s each on 4 vCPUs (AMD EPYC, Intel Xeon).", "r²SCAN relaxation, 128 runs (161 atoms): 110 to 1,275 s each on 16 vCPUs (AMD EPYC, Intel Xeon).", "HSE06 single point, 4 runs (161 atoms): 382 to 676 s each on 16 vCPUs (AMD EPYC)."]}